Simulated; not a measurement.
{"formula": "Sc2IrAuC", "space_group": "P4/mmm", "property": "Mössbauer parameters", "of": {"nucleus": "197Au"}, "method": {"name": "r²SCAN", "program": "dft", "known_error": "Those of linear gold(I) were 11 to 38% too small, and those of square-planar gold(III) up to 1.9 mm/s off, most of all where the measured one is near zero."}, "notes": ["Spin–orbit coupling is left out, which can move the gradients at and beside Ir and Au. In our tests it moved some heavy elements' by next to nothing, and Bi's in Bi₂Se₃ by over half.", "The line was fitted to shifts from −1.47 to +2.45 mm/s, so one outside that range may be further off."], "values": {"sites": {"Au": {"isomer_shift_mm_per_s": null, "quadrupole_splitting_mm_per_s": -0.5, "Vzz_1e21_V_per_m2": -4.75, "asymmetry": 0, "Vzz_axis": "along c"}}}, "structure": {"cell": {"a": 4.611, "c": 3.827}, "sites": [["Sc", "2e", 0, 0.5, 0.5], ["Ir", "1a", 0, 0, 0], ["Au", "1c", 0.5, 0.5, 0], ["C", "1b", 0, 0, 0.5]], "relaxed_in": "r²SCAN", "starting_structure": "a calculated one from the Alexandria database"}, "ground_state": {"method": "r²SCAN", "program": "dft", "energy_above_hull_meV_per_atom": 82, "magnetic_order": "none"}, "notes_on_the_results": {"notes": ["The parameters are for atoms at rest. Velocities are for the γ ray of 77.3 keV. The splitting has the sign of eQVzz, for the ground level's tabulated quadrupole moment Q of +547 mb (Stone, IAEA, INDC(NDS)-0833, 2021).", "At Au the isomer shift comes out as +4.40 mm/s.", "By Löwdin's projections in the DFT code, Au's d orbitals hold 9.66 electrons, and dxy + dx²−y² − (dxz + dyz)/2 − dz² is +0.05, with z along the axis of Vzz. These counts move charge from anions to cations, so they compare only between sites with like neighbours, and to about 0.03 electron. A positive imbalance makes Vzz more positive, but uneven p orbitals, which aren't counted, often outweigh it.", "The isomer shift is against a source in Pt, from the density at the nucleus by a straight line that is fitted to the measured shifts of 12 sites. It misses those by nearly a fifth of their range, so the shift isn't given as a value."]}, "run_times": {"this_property": ["r²SCAN single point with electric field gradients (5 atoms, 4,732 k-points): 26 s on 4 vCPUs (Intel Xeon).", "r²SCAN single point with electric field gradients on a coarser k-mesh as a check (5 atoms, 2,156 k-points): 26 s on 4 vCPUs (Intel Xeon).", "r²SCAN single point (5 atoms, 1,134 k-points): 14 s on 4 vCPUs (Intel Xeon).", "Together these used 4.4 vCPU-minutes."]}}